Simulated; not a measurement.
{"series": "Ru(C2H5)Cp(CO)2* → Ru(CH3CH)Cp(CO)2* + H* (Cp is cyclopentadienyl, C5H5) on Ru(0001)", "what_changes": "the layer that covers the face", "about": "These values are gathered from the members' own records, and the series may have further members that aren't given here. A pair of members is compared in the methods that have both. The methods disagree on it if two put it in opposite orders, each by more than any stated margin, and it's otherwise too close to tell if one is within that margin. Signs are counted likewise. A percentage is null where the mean size is within the margin. Agreement between methods doesn't show that they're right.", "quantities": [{"quantity": "the top above the free molecule, in eV", "methods_and_checks": ["Plane-wave PAW DFT. rev-vdW-DF2 made the structures and vibrations, from starts that learned potentials proposed, and r²SCAN+rVV10, optB88-vdW and RPBE are single points on those structures. optB88-vdW is close kin to rev-vdW-DF2, so their agreement shows little. RPBE has no dispersion, so it binds large fragments too weakly, to the slab and to each other. A star marks what is adsorbed. Energies are electronic, with no zero-point energy unless they say so. PET-MAD ran with D3 dispersion. A covered cell keeps its whole layer, and no barrier to getting through that is counted. Against 15 barriers of small molecules on Ru, Rh, Ir and NiAl, derived from measurements (three are those of functionals that match molecular beams, one of them RPBE), the mean absolute error was 0.41 eV (46% of the mean size) in rev-vdW-DF2, 0.50 (55%) in r²SCAN+rVV10, 0.35 (39%) in optB88-vdW and 0.16 (18%) in RPBE. On average rev-vdW-DF2 put the 7 from the gas 0.56 eV (77%) too low, the 5 splittings on the surface 0.29 eV (31%) too low and the 3 recombinations 0.28 eV (22%) too high. In rev-vdW-DF2, 29 differences between them of over 0.2 eV (0.87 on average) were 58% off, and 86% had the right sign. So rev-vdW-DF2 missed our pass mark (0.2 eV and 25%, with differences under 50% off and 85% right in sign). RPBE met it. Trends between faces are barely tested. No measured case had a halogen, a precursor or a large ligand, or was on Mo or a silicide. That check is of clean faces. Among spectators only two values were checked, water's binding among O on Ru and CO's barrier to burning among O on Rh (with 0.44 of a layer, against the measured 0.5), and the mean absolute error was 0.18 eV (20% of the mean size) in rev-vdW-DF2, 0.33 (37%) in r²SCAN+rVV10, 0.18 (21%) in optB88-vdW and 0.27 (30%) in RPBE. These are too few for a pass."], "members": [{"member": "none", "rev-vdW-DF2": -2.53, "r²SCAN+rVV10": -3.06, "optB88-vdW": -2.29, "RPBE": 0.12}, {"member": "(Cp)*, 2 in the cell, or 1.3 a nm² (Cp is cyclopentadienyl, C5H5)", "rev-vdW-DF2": -2.46, "r²SCAN+rVV10": -2.97, "optB88-vdW": -2.29, "RPBE": 0.3}, {"member": "(Cp)*, 3 in the cell, or 1.9 a nm² (Cp is cyclopentadienyl, C5H5)", "rev-vdW-DF2": -2.27, "r²SCAN+rVV10": -2.77, "optB88-vdW": -2.12, "RPBE": 0.88}, {"member": "C2H5*, 5 in the cell, or 3.1 a nm²", "note": "Its own record lists doubts.", "rev-vdW-DF2": -1.98, "r²SCAN+rVV10": -2.46, "optB88-vdW": -2.06, "RPBE": 1.06}, {"member": "NH*, 6 in the cell, or 3.8 a nm²", "rev-vdW-DF2": -1.71, "r²SCAN+rVV10": -2.14, "optB88-vdW": -1.51, "RPBE": 0.97}, {"member": "C2H5*, 8 in the cell, or 5.0 a nm²", "note": "Its own record lists doubts. ", "rev-vdW-DF2": -0.54, "r²SCAN+rVV10": -1.05, "optB88-vdW": -0.67, "RPBE": 3.38}, {"member": "O*, 8 in the cell, or 5.0 a nm²", "rev-vdW-DF2": -1.75, "r²SCAN+rVV10": -2.17, "optB88-vdW": -1.52, "RPBE": 0.99}, {"member": "CO*, 12 in the cell, or 7.5 a nm²", "rev-vdW-DF2": -2.2, "r²SCAN+rVV10": -2.6, "optB88-vdW": -1.81, "RPBE": 2.07}, {"member": "H*, 12 in the cell, or 7.5 a nm²", "rev-vdW-DF2": -2.33, "r²SCAN+rVV10": -2.84, "optB88-vdW": -2.11, "RPBE": 0.38}, {"member": "NH*, 12 in the cell, or 7.5 a nm²", "note": "On the lowest proposed path DFT couldn't converge this step's saddle, so the barrier is only an estimate, which may be too high or too low. Its own record lists doubts. ", "rev-vdW-DF2": -1.36, "r²SCAN+rVV10": -1.94, "optB88-vdW": -1.08, "RPBE": 1.96}, {"member": "H*, 16 in the cell, or 10.1 a nm²", "note": "Its own record lists doubts.", "rev-vdW-DF2": -2.09, "r²SCAN+rVV10": -2.57, "optB88-vdW": -1.89, "RPBE": 0.57}, {"member": "O*, 16 in the cell, or 10.1 a nm²", "note": "Its own record lists doubts.", "rev-vdW-DF2": 0.02, "r²SCAN+rVV10": -0.51, "optB88-vdW": 0.15, "RPBE": 3.05}], "agreement": {"margin": 0.05, "all methods but RPBE": {"on_each_member's_sign": {"agree": 11, "disagree": 1}, "on_each_pair's_order": {"agree": 59, "disagree": 3, "too_close_to_tell": 4}}, "all methods": {"on_each_member's_sign": {"agree": 0, "disagree": 12}, "on_each_pair's_order": {"agree": 52, "disagree": 10, "too_close_to_tell": 4}}, "r²SCAN+rVV10 against rev-vdW-DF2": {"on_each_member's_sign": {"agree": 11, "disagree": 0, "too_close_to_tell": 1}, "on_each_pair's_order": {"agree": 64, "disagree": 0, "too_close_to_tell": 2}, "mean_difference": -0.49, "mean_absolute_difference_as_percent_of_the_mean_size": 27.7, "mean_absolute_difference_in_changes_between_members_as_percent_of_their_mean_size": 7.0}, "optB88-vdW against rev-vdW-DF2": {"on_each_member's_sign": {"agree": 11, "disagree": 0, "too_close_to_tell": 1}, "on_each_pair's_order": {"agree": 59, "disagree": 3, "too_close_to_tell": 4}, "mean_difference": 0.167, "mean_absolute_difference_as_percent_of_the_mean_size": 11.4, "mean_absolute_difference_in_changes_between_members_as_percent_of_their_mean_size": 18.2}, "RPBE against rev-vdW-DF2": {"on_each_member's_sign": {"agree": 0, "disagree": 11, "too_close_to_tell": 1}, "on_each_pair's_order": {"agree": 56, "disagree": 9, "too_close_to_tell": 1}, "mean_difference": 3.08, "mean_absolute_difference_as_percent_of_the_mean_size": 173.9, "mean_absolute_difference_in_changes_between_members_as_percent_of_their_mean_size": 65.6}}}]}